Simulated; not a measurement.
{"formula": "Ni7(TeO3)6Cl2", "space_group": "R-3", "property": "infrared spectrum", "method": {"name": "r²SCAN+U (U = 2.4 eV on Ni), from the harmonic vibrations at Γ and the Born charges, with those charges from Berry phases, and with the electronic permittivity in HSE06", "program": "dft", "known_error": "In our tests of r²SCAN on 200 measured infrared and Raman lines of 41 crystals, half of the frequencies were within 1.6% and nine in ten within 7%, soft ones worst, but no intensity was compared with a measurement; none of those tests was on a magnet."}, "notes": ["In our tests HSE06's electronic permittivity was 5% below the measured one in MnO, and 7 to 25% below PBEsol+U's in four oxides.", "By symmetry, the optical modes are 16Ag + 16Eg, seen in Raman spectra alone; and 16Au + 16Eu, seen in infrared spectra alone.", "Only a few kinds of bond are examined in naming a mode's motion, so it may also stretch others.", "The lines are at their harmonic, transverse frequencies. Stability away from Γ wasn't calculated. Intensities are areas, averaged over directions and for a mole of the formula as it's written. A relative one has the largest as 100, and is null where symmetry forbids the line. Brackets give the direction of the field that is absorbed. Only the main shares of the kinetic energy are given.", "The values leave out spin–orbit coupling.", "The remaining notes are on the crystal's structure and ground state.", "In our tests on oxides of divalent Mn or Ni, the gap in r²SCAN with a U was mostly too narrow, by up to 1.8 eV.", "r²SCAN+U can choose the wrong magnetic order, or give one to a crystal that really has none."], "caution": "Some of these results are doubtful; see the notes after them.", "structure": {"cell": {"a": 11.199, "c": 13.491}, "sites": [["Ni", "3a", 0, 0, 0], ["Ni", "18f", 0.0572, 0.1919, 0.8238], ["Te", "18f", 0.0256, 0.5651, 0.269], ["Cl", "6c", 0, 0, 0.2932], ["O", "18f", 0.0094, 0.5693, 0.408], ["O", "18f", 0.0198, 0.6139, 0.9139], ["O", "18f", 0.0488, 0.164, 0.0955]], "relaxed_in": "r²SCAN+U (U = 2.4 eV on Ni)", "starting_structure": "a measured one from the Crystallography Open Database"}, "values": {"infrared_active_lines": 32, "strongest_line_cm-1": 668, "its_intensity_km_per_mol": 3530, "total_intensity_km_per_mol": 16520, "highest_polar_longitudinal_frequency_cm-1": 806, "lines": [{"frequency_cm-1": 55, "symmetry": "Eg", "relative_intensity": null, "raman_active": true, "kinetic_energy": "Te 42%, O 42%"}, {"frequency_cm-1": 72, "symmetry": "Ag", "relative_intensity": null, "raman_active": true, "kinetic_energy": "Te 75%, O 22%"}, {"frequency_cm-1": 82, "symmetry": "Au (∥ c)", "relative_intensity": 2, "raman_active": false, "kinetic_energy": "Te 41%, O 38%, Ni 22%"}, {"frequency_cm-1": 90, "symmetry": "Eu (⊥ c)", "relative_intensity": 0, "raman_active": false, "kinetic_energy": "Te 60%, Ni 23%, O 17%"}, {"frequency_cm-1": 104, "symmetry": "Eg", "relative_intensity": null, "raman_active": true, "kinetic_energy": "Te 73%, O 21%"}, {"frequency_cm-1": 110, "symmetry": "Ag", "relative_intensity": null, "raman_active": true, "kinetic_energy": "Te 48%, Ni 23%"}, {"frequency_cm-1": 115, "symmetry": "Au (∥ c)", "relative_intensity": 2, "raman_active": false, "kinetic_energy": "Te 51%, O 35%"}, {"frequency_cm-1": 115, "symmetry": "Eu (⊥ c)", "relative_intensity": 0, "raman_active": false, "kinetic_energy": "Te 69%, O 20%"}, {"frequency_cm-1": 129, "symmetry": "Eg", "relative_intensity": null, "raman_active": true, "kinetic_energy": "Te 74%, O 16%"}, {"frequency_cm-1": 129, "symmetry": "Ag", "relative_intensity": null, "raman_active": true, "kinetic_energy": "Te 75%"}, {"frequency_cm-1": 145, "symmetry": "Eu (⊥ c)", "relative_intensity": 2, "raman_active": false, "kinetic_energy": "Cl 31%, O 30%, Ni 25%"}, {"frequency_cm-1": 146, "symmetry": "Au (∥ c)", "relative_intensity": 0, "raman_active": false, "kinetic_energy": "Te 61%, Ni 24%"}, {"frequency_cm-1": 155, "symmetry": "Eu (⊥ c)", "relative_intensity": 3, "raman_active": false, "kinetic_energy": "Ni 37%, O 36%, Te 26%"}, {"frequency_cm-1": 157, "symmetry": "Eg", "relative_intensity": null, "raman_active": true, "kinetic_energy": "O 35%, Te 29%, Cl 21%"}, {"frequency_cm-1": 160, "symmetry": "Ag", "relative_intensity": null, "raman_active": true, "kinetic_energy": "Ni 53%, O 28%"}, {"frequency_cm-1": 168, "symmetry": "Au (∥ c)", "relative_intensity": 2, "raman_active": false, "kinetic_energy": "Ni 35%, Cl 34%, O 20%"}, {"frequency_cm-1": 175, "symmetry": "Au (∥ c)", "relative_intensity": 0, "raman_active": false, "kinetic_energy": "Cl 37%, Ni 25%, Te 23%"}, {"frequency_cm-1": 178, "symmetry": "Eg", "relative_intensity": null, "raman_active": true, "kinetic_energy": "Cl 57%, Ni 16%"}, {"frequency_cm-1": 179, "symmetry": "Ag", "relative_intensity": null, "raman_active": true, "kinetic_energy": "Cl 47%, Te 32%"}, {"frequency_cm-1": 180, "symmetry": "Eu (⊥ c)", "relative_intensity": 3, "raman_active": false, "kinetic_energy": "Ni 64%, O 16%"}, {"frequency_cm-1": 191, "symmetry": "Eg", "relative_intensity": null, "raman_active": true, "kinetic_energy": "Ni 63%, O 18%"}, {"frequency_cm-1": 194, "symmetry": "Eu (⊥ c)", "relative_intensity": 5, "raman_active": false, "kinetic_energy": "Cl 46%, Ni 37%"}, {"frequency_cm-1": 196, "symmetry": "Eg", "relative_intensity": null, "raman_active": true, "kinetic_energy": "Ni 73%, O 16%"}, {"frequency_cm-1": 207, "symmetry": "Au (∥ c)", "relative_intensity": 2, "raman_active": false, "kinetic_energy": "Ni 51%, O 29%"}, {"frequency_cm-1": 217, "symmetry": "Ag", "relative_intensity": null, "raman_active": true, "kinetic_energy": "Ni 56%, Cl 22%"}, {"frequency_cm-1": 228, "symmetry": "Ag", "relative_intensity": null, "raman_active": true, "kinetic_energy": "O 82%"}, {"frequency_cm-1": 234, "symmetry": "Au (∥ c)", "relative_intensity": 13, "raman_active": false, "kinetic_energy": "Ni 59%, O 27%"}, {"frequency_cm-1": 246, "symmetry": "Eu (⊥ c)", "relative_intensity": 10, "raman_active": false, "kinetic_energy": "Ni 50%, O 37%"}, {"frequency_cm-1": 248, "symmetry": "Ag", "relative_intensity": null, "raman_active": true, "kinetic_energy": "Ni 74%, O 24%"}, {"frequency_cm-1": 249, "symmetry": "Eg", "relative_intensity": null, "raman_active": true, "kinetic_energy": "Ni 66%, O 26%"}, {"frequency_cm-1": 257, "symmetry": "Eu (⊥ c)", "relative_intensity": 3, "raman_active": false, "kinetic_energy": "Ni 66%, Te 18%, O 15%"}, {"frequency_cm-1": 276, "symmetry": "Au (∥ c)", "relative_intensity": 4, "raman_active": false, "kinetic_energy": "Ni 72%, O 18%"}, {"frequency_cm-1": 323, "symmetry": "Ag", "relative_intensity": null, "raman_active": true, "kinetic_energy": "O 64%, Ni 29%"}, {"frequency_cm-1": 325, "symmetry": "Eu (⊥ c)", "relative_intensity": 1, "raman_active": false, "kinetic_energy": "O 67%, Ni 29%"}, {"frequency_cm-1": 330, "symmetry": "Eg", "relative_intensity": null, "raman_active": true, "kinetic_energy": "O 79%, Ni 18%"}, {"frequency_cm-1": 330, "symmetry": "Au (∥ c)", "relative_intensity": 0, "raman_active": false, "kinetic_energy": "O 80%, Ni 17%"}, {"frequency_cm-1": 351, "symmetry": "Eg", "relative_intensity": null, "raman_active": true, "kinetic_energy": "O 95%"}, {"frequency_cm-1": 358, "symmetry": "Eu (⊥ c)", "relative_intensity": 41, "raman_active": false, "kinetic_energy": "O 82%"}, {"frequency_cm-1": 362, "symmetry": "Au (∥ c)", "relative_intensity": 6, "raman_active": false, "kinetic_energy": "O 68%, Ni 19%"}, {"frequency_cm-1": 362, "symmetry": "Ag", "relative_intensity": null, "raman_active": true, "kinetic_energy": "O 85%"}, {"frequency_cm-1": 368, "symmetry": "Ag", "relative_intensity": null, "raman_active": true, "kinetic_energy": "O 83%"}, {"frequency_cm-1": 371, "symmetry": "Au (∥ c)", "relative_intensity": 20, "raman_active": false, "kinetic_energy": "O 78%, Ni 21%"}, {"frequency_cm-1": 387, "symmetry": "Eu (⊥ c)", "relative_intensity": 3, "raman_active": false, "kinetic_energy": "O 93%"}, {"frequency_cm-1": 389, "symmetry": "Eg", "relative_intensity": null, "raman_active": true, "kinetic_energy": "O 82%"}, {"frequency_cm-1": 403, "symmetry": "Eg", "relative_intensity": null, "raman_active": true, "kinetic_energy": "O 92%"}, {"frequency_cm-1": 406, "symmetry": "Ag", "relative_intensity": null, "raman_active": true, "kinetic_energy": "O 93%"}, {"frequency_cm-1": 417, "symmetry": "Eu (⊥ c)", "relative_intensity": 32, "raman_active": false, "kinetic_energy": "O 89%"}, {"frequency_cm-1": 422, "symmetry": "Au (∥ c)", "relative_intensity": 3, "raman_active": false, "kinetic_energy": "O 94%"}, {"frequency_cm-1": 446, "symmetry": "Au (∥ c)", "relative_intensity": 3, "raman_active": false, "kinetic_energy": "O 90%"}, {"frequency_cm-1": 447, "symmetry": "Eg", "relative_intensity": null, "raman_active": true, "kinetic_energy": "O 91%"}, {"frequency_cm-1": 457, "symmetry": "Ag", "relative_intensity": null, "raman_active": true, "kinetic_energy": "O 96%"}, {"frequency_cm-1": 459, "symmetry": "Eu (⊥ c)", "relative_intensity": 11, "raman_active": false, "kinetic_energy": "O 94%"}, {"frequency_cm-1": 577, "symmetry": "Eg", "relative_intensity": null, "raman_active": true, "kinetic_energy": "O 91%", "motion": "stretches Te–O"}, {"frequency_cm-1": 577, "symmetry": "Eu (⊥ c)", "relative_intensity": 84, "raman_active": false, "kinetic_energy": "O 91%", "motion": "stretches Te–O"}, {"frequency_cm-1": 627, "symmetry": "Au (∥ c)", "relative_intensity": 26, "raman_active": false, "kinetic_energy": "O 93%", "motion": "stretches Te–O"}, {"frequency_cm-1": 648, "symmetry": "Ag", "relative_intensity": null, "raman_active": true, "kinetic_energy": "O 93%", "motion": "stretches Te–O"}, {"frequency_cm-1": 668, "symmetry": "Au (∥ c)", "relative_intensity": 100, "raman_active": false, "kinetic_energy": "O 91%", "motion": "stretches Te–O"}, {"frequency_cm-1": 693, "symmetry": "Eu (⊥ c)", "relative_intensity": 29, "raman_active": false, "kinetic_energy": "O 91%", "motion": "stretches Te–O"}, {"frequency_cm-1": 703, "symmetry": "Ag", "relative_intensity": null, "raman_active": true, "kinetic_energy": "O 90%", "motion": "stretches Te–O"}, {"frequency_cm-1": 722, "symmetry": "Eg", "relative_intensity": null, "raman_active": true, "kinetic_energy": "O 92%", "motion": "stretches Te–O"}, {"frequency_cm-1": 776, "symmetry": "Ag", "relative_intensity": null, "raman_active": true, "kinetic_energy": "O 93%", "motion": "stretches Te–O"}, {"frequency_cm-1": 780, "symmetry": "Eu (⊥ c)", "relative_intensity": 55, "raman_active": false, "kinetic_energy": "O 92%", "motion": "stretches Te–O"}, {"frequency_cm-1": 792, "symmetry": "Eg", "relative_intensity": null, "raman_active": true, "kinetic_energy": "O 91%", "motion": "stretches Te–O"}, {"frequency_cm-1": 803, "symmetry": "Au (∥ c)", "relative_intensity": 1, "raman_active": false, "kinetic_energy": "O 91%", "motion": "stretches Te–O"}]}, "ground_state": {"method": "r²SCAN+U", "program": "dft", "energy_above_hull_meV_per_atom": 0, "magnetic_order": "antiferromagnetic"}, "notes_on_the_results": {"notes": ["The second strongest line, at 577 cm⁻¹, is 84% as strong as the strongest, so a small error could make them change places.", "The Born charges, as means over directions and each element's atoms, are 2.17 for Ni, 3.27 for Te, −1.34 for Cl and −1.78 for O. A line's dipole needn't follow from the mean Born charges, since their principal values run from 1.75 to 2.52 for Ni, from 2.26 to 3.90 for Te and from −3.05 to −0.86 for O."]}, "run_times": {"this_property": ["r²SCAN+U finite-difference Γ-point phonons with their ground state (66 atoms, 2×2×2 k-mesh, spin-polarised): 15 min on 16 vCPUs (AMD EPYC).", "r²SCAN+U single point with Berry-phase polarisation, 34 runs (66 atoms, 2×2×2 k-mesh, spin-polarised): 25 to 84 s each on 16 vCPUs (AMD EPYC), summing to 35 min.", "HSE06 single point (66 atoms, 4 k-points, spin-polarised): 65 s on 16 vCPUs (AMD EPYC).", "HSE06 DFPT permittivity and Born charges with their ground state (66 atoms, 4 k-points, further k-points of its own for the field's response, spin-polarised): 10 min on 32 vCPUs (AMD EPYC).", "Together these used 19 vCPU-hours."]}}